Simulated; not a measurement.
{"formula": "CaLaRhAu", "space_group": "Amm2", "property": "electric field gradients and quadrupole couplings", "method": {"name": "r²SCAN", "program": "dft", "known_error": "These runs use's own PAW data, which differ from the ground state's."}, "notes": ["The gradients are for atoms at rest. Vzz is the tensor's principal value of largest size. A coupling is the size of eQVzz/h, for the isotope's tabulated quadrupole moment Q (Stone, IAEA, INDC(NDS)-0833, 2021).", "Spin–orbit coupling is left out, which can move the gradients at and beside Au. In our tests it moved some heavy elements' by next to nothing, and Bi's in Bi₂Se₃ by over half."], "caution": "Some of these results are doubtful; see the notes after them.", "structure": {"cell": {"a": 4.226, "b": 4.009, "c": 11.547}, "sites": [["Ca", "2a", 0, 0, 0], ["La", "2b", 0.5, 0, 0.2797], ["Rh", "2a", 0, 0, 0.7302], ["Au", "2b", 0.5, 0, 0.5614]], "relaxed_in": "r²SCAN", "starting_structure": "a calculated one from the Alexandria database"}, "values": {"sites": {"Ca": {"Vzz_1e21_V_per_m2": 0.27, "asymmetry": 0.62, "isotope": "43Ca", "quadrupole_coupling_size_MHz": 0.27, "highest_NQR_line_MHz": 0.056}, "La": {"Vzz_1e21_V_per_m2": 2.13, "asymmetry": 0.05, "isotope": "139La", "quadrupole_coupling_size_MHz": 10.6, "highest_NQR_line_MHz": 2.27}, "Rh": {"Vzz_1e21_V_per_m2": -6.65, "asymmetry": 0.54}, "Au": {"Vzz_1e21_V_per_m2": 15.6, "asymmetry": 0.46, "Vzz_axis": "along b", "isotope": "197Au", "quadrupole_coupling_size_MHz": 206, "highest_NQR_line_MHz": 107}}}, "ground_state": {"method": "r²SCAN", "program": "dft", "energy_above_hull_meV_per_atom": 54, "magnetic_order": "none"}, "notes_on_the_results": {"notes": ["By Löwdin's projections in the DFT code, Au's d orbitals hold 9.65 electrons, and dxy + dx²−y² − (dxz + dyz)/2 − dz² is −0.01, with z along the axis of Vzz. These counts move charge from anions to cations, so they compare only between sites with like neighbours, and to about 0.03 electron. A positive imbalance makes Vzz more positive, but uneven p orbitals, which aren't counted, often outweigh it.", "The gradient at Au is less sure than the known error says. Those of linear gold(I) were 11 to 38% too small, and those of square-planar gold(III) up to 1.9 mm/s off, most of all where the measured one is near zero.", "At Ca, La and Rh, a coarser mesh of k-points may change the gradient by up to a quarter, or by 0.04 × 10²¹ V/m² where it is small."]}, "run_times": {"this_property": ["r²SCAN single point with electric field gradients (4 atoms, 10,200 k-points): 79 s on 16 vCPUs (Intel Xeon).", "r²SCAN single point with electric field gradients on a coarser k-mesh as a check (4 atoms, 3,822 k-points): 59 s on 4 vCPUs (Intel Xeon).", "r²SCAN single point (4 atoms, 2,112 k-points): 52 s on 4 vCPUs (AMD EPYC).", "Together these used 28 vCPU-minutes."]}}